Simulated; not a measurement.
{"formula": "Bi4GeTe7", "space_group": "P-3m1", "property": "relaxed structure and ground state", "method": {"name": "rVV10", "program": "VASP 6.6.1", "in_general": "The crystal is relaxed with density functional theory in VASP, a plane-wave PAW code, using rVV10, a nonlocal van der Waals functional, with spin. DFT starts from a learned potential's guess (PET-MAD or PET-OMat) where that lies near the starting structure, and from the starting structure too where the guess goes far. A few collinear magnetic orders are tried wherever a moment survives, and the relaxation keeps the starting symmetry unless such an order lowers it. All this is at 0 K, for perfectly ordered crystals, without zero-point energy, spin–orbit coupling or a Hubbard U. VASP gives the energies, forces and stresses, and our own optimiser moves the atoms and the cell, with the stress corrected for the finite cutoff.", "caveats": ["Spin–orbit coupling, which is left out, may narrow or close this gap. In our tests on 266 insulators with bismuth, pooled over methods from PBE and r²SCAN to hybrids and G₀W₀, it took 0.45 eV off the gap in the median, and up to 1.7.", "The real crystal has Ge and Bi partly mixed. This is an ordered model of it."]}, "values": {"volume_Å3_per_atom": 35.03, "density_g_per_cm3": 7.12, "formation_energy_eV_per_atom": -0.201, "band_gap_eV": 0.39, "least_direct_gap_eV": 0.39, "magnetic_order": "none"}, "structure": {"cell": {"a": 4.465, "c": 24.341}, "sites": [["Bi", "2d", "1/3", "2/3", 0.156], ["Bi", "2d", "1/3", "2/3", 0.4143], ["Ge", "1a", 0, 0, 0], ["Te", "1b", 0, 0, 0.5], ["Te", "2c", 0, 0, 0.2282], ["Te", "2d", "1/3", "2/3", 0.6579], ["Te", "2d", "1/3", "2/3", 0.9307]], "relaxed_in": "rVV10", "starting_structure": "a calculated one from the Materials Project", "before_relaxation": {"space_group": "P-3m1", "cell": {"a": 4.383, "c": 24.914}, "sites": [["Bi", "2d", "1/3", "2/3", 0.1505], ["Bi", "2d", "1/3", "2/3", 0.4173], ["Ge", "1a", 0, 0, 0], ["Te", "1b", 0, 0, 0.5], ["Te", "2c", 0, 0, 0.2199], ["Te", "2d", "1/3", "2/3", 0.652], ["Te", "2d", "1/3", "2/3", 0.9335]]}}, "notes_on_the_results": {"notes": ["Relaxed Bi₄GeTe₇: space group P-3m1, 12 atoms in the primitive cell, 35.03 Å³ per atom, 7.12 g/cm³", "Neighbours: Bi1 and Bi2 have 6 Te at 3.12 to 3.33 Å [BiTe₆ octahedron, angles 84 to 92°]. Ge has 6 Te at 3.08 Å [GeTe₆ octahedron]. Te1 has 6 Bi at 3.32 Å. Te2 and Te3 have 3 Bi at 3.12 Å. Te4 has 3 Ge at 3.08 Å and 3 Bi at 3.33 Å.", "The strongest bonds, judged by their lengths, form layers, and the shortest contact between those is Te–Te at 3.79 Å.", "Formation energy: −0.201 eV per atom, from rhombohedral Bi (space group R-3m), Ge (space group Fd-3m) and trigonal Te (space group P3_121).", "Magnetism: no moments survive from a start with parallel spins.", "Band gap (rVV10): 0.39 eV, direct, at A. Spin–orbit coupling, which is left out, may narrow or close this gap. In our tests on 266 insulators with bismuth, pooled over methods from PBE and r²SCAN to hybrids and G₀W₀, it took 0.45 eV off the gap in the median, and up to 1.7."]}, "run_times": {"this_calculation": ["VASP, rVV10 single point (12 atoms, 16 k-points, spin-polarised, light settings): 77 s on 16 vCPUs (AMD EPYC).", "The learned potential PET-OMat, finite-difference Hessian to precondition DFT's relaxation, 2 runs (12 atoms): 8 s each on 4 vCPUs (AMD EPYC).", "VASP, rVV10 relaxation, 2 runs (12 atoms): 5.6 min (27 k-points, 6 steps) and 6.8 min (98 k-points, 4 steps) on 16 vCPUs.", "VASP, rVV10 single point with band energies (12 atoms, 98 k-points, bands at 44 k-points): 3.9 min on 16 vCPUs (AMD EPYC).", "Together these used 4.7 vCPU-hours."]}}